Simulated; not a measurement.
{"formula": "Zr2Pd2Ag", "space_group": "P4/mbm", "property": "relaxed structure and formation energy", "method": {"name": "r²SCAN", "program": "dft", "known_error": "On alloys and other crystals with few anions or none in our tests, it missed measured formation enthalpies by 0.05 eV per atom and volumes by 1.5% on average. Its competing phases and elements may have used any of our builds. Put on one zero, their energies agreed within 0.13 meV per atom in nine of ten, but about one magnetic run in fifty ended in another state."}, "notes": ["A learned potential took the relaxation's first steps, and DFT finished it. No distortion of lower symmetry was looked for, except any that an order of spins or orbitals brings, so the crystal may be unstable against one.", "The hull is built from a list of measured and predicted phases of these elements, in the same method. Most of those were relaxed by a learned potential and then loosely by DFT, which in a few left the potential's cell as it was.", "In our tests the cohesive energies of 22 transition metals missed by 0.4 eV per atom on average, and a compound carries its elements' errors in proportion.", "The states at the Fermi level are averaged over about 0.1 eV.", "The formation energy is relative to ω-Zr (lower in r²SCAN than its usual form), fcc Pd (ferromagnetic in r²SCAN, unlike the real metal; the moments lower that metal by about 10 meV per Pd atom) and fcc Ag.", "Our list of phases has no other structure of this formula, so none was compared."], "values": {"formation_energy_eV_per_atom": -0.512, "energy_above_hull_meV_per_atom": 40, "cohesive_energy_eV_per_atom": 5.0, "band_gap_eV": 0.0, "states_at_fermi_level_per_eV_per_atom": 0.77, "unenhanced_sommerfeld_coefficient_mJ_per_K2_per_mol_of_atoms": 1.81, "density_g_per_cm3": 8.9, "volume_Å3_per_atom": 18.78, "magnetic_order": "none", "dimensions_of_bonding": 3, "is_polar": false, "nearest_neighbours_Å": {"Zr–Pd": 2.69, "Pd–Ag": 2.94}, "neighbours": {"Zr": "6 Pd (2 at 2.69 and 4 at 2.82 Å), 4 Ag at 3.24 Å and 2 Zr at 3.34 Å", "Pd": "6 Zr (2 at 2.69 and 4 at 2.82 Å), 1 Pd at 2.75 Å and 2 Ag at 2.94 Å", "Ag": "4 Pd at 2.94 Å, 8 Zr at 3.24 Å and 2 Ag at 3.34 Å"}, "lowest_mixture_of_other_formulas": [{"formula": "ZrPdAg", "space_group": "I4mm", "share_of_atoms": 0.6, "formation_energy_eV_per_atom": -0.468, "structure_is_from": "OQMD"}, {"formula": "ZrPd", "space_group": "Cmcm", "share_of_atoms": 0.4, "formation_energy_eV_per_atom": -0.68, "structure_is_from": "the Materials Project"}], "energy_above_that_mixture_meV_per_atom": 40}, "structure": {"cell": {"a": 7.501, "c": 3.337}, "sites": [["Zr", "4g", 0.1712, 0.6712, 0], ["Pd", "4h", 0.3703, 0.8703, 0.5], ["Ag", "2b", 0, 0, 0.5]], "relaxed_in": "r²SCAN", "before_relaxation": {"source": "a calculated one from the Alexandria database", "space_group": "P4/mbm", "cell": {"a": 7.551, "c": 3.368}, "sites": [["Zr", "4g", 0.1716, 0.6716, 0], ["Pd", "4h", 0.3708, 0.8708, 0.5], ["Ag", "2b", 0, 0, 0.5]]}}, "notes_on_the_results": {"notes": ["No lower state came from starting with parallel or opposed spins."]}, "run_times": {"relaxation_and_ground_state": ["The learned potential PET-MAD, first guess at the structure, which DFT may not use (10 atoms): 11 s on 4 vCPUs (AMD EPYC).", "r²SCAN single point, 13 runs (10 atoms): from 10 s (192 k-points, light settings) to 36 s (192 k-points, spin-polarised, light settings) on 4 vCPUs (AMD EPYC), summing to 5.0 min.", "r²SCAN single point, 4 runs (20 atoms, 96 k-points, spin-polarised, light settings): 12 to 21 s each on 16 vCPUs (AMD EPYC), summing to 62 s.", "r²SCAN relaxation (10 atoms, 192 k-points, 7 steps): 27 s on 4 vCPUs (AMD EPYC).", "r²SCAN single point with band energies (10 atoms, 224 k-points, bands at 138 k-points): 13 s on 16 vCPUs (AMD EPYC).", "Together these used 43 vCPU-minutes."]}}